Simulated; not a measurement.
{"formula": "RbY(SeO3)Cl2", "space_group": "P-1", "property": "Seebeck coefficient against doping and temperature", "of": {"carriers": "electrons"}, "method": {"name": "Boltzmann equation at a constant relaxation time, on HSE06's bands with spin–orbit coupling, as our own script fitted them to its levels and r²SCAN's", "program": "The DFT code and BoltzTraP2 26.3.1", "known_error": "In our only tests with gaps over 1 eV in r²SCAN, on three oxides and TiCoSb, whose gaps reach 2.2 eV, it fell short of all 14 measured coefficients, typically by a third. Our checks add no k-points between the lines that a note describes, so a value can occasionally be off by several times what they show, above all where many bands cross near an edge, as in a supercell."}, "notes": ["Each mass is that of one parabolic band with as many electrons and the same conductivity or Seebeck coefficient.", "While one sign of carrier conducts, the coefficient depends on how the relaxation time changes with energy, and not on its length. The second set of values has scattering in proportion to the density of states, which in doped crystals missed measurements by more, nearly always falling short, and sometimes had the wrong sign.", "Doping only moves the Fermi level in the static crystal's bands, which is crude at 10²¹ per cm³. Phonon drag and polarons are left out, and whether the crystal can be so doped or so heated isn't calculated.", "The remaining notes are on the crystal's structure and ground state.", "The gap in r²SCAN is typically 20 to 30% too narrow, by our tests."], "caution": "Some of these results are doubtful; see the notes after them.", "values": {"net_doping_per_cm3": [1e+18, 1e+19, 1e+20, 1e+21], "seebeck_coefficient_microvolt_per_K": {"300 K": [-759, -560, -362, -164], "600 K": [-799, -600, -402, -198], "900 K": [-812, -614, -415, -211]}, "seebeck_coefficient_with_scattering_by_density_of_states_microvolt_per_K": {"300 K": [-759, -561, -363, -176], "600 K": [-835, -636, -438, -240], "900 K": [-856, -658, -459, -256]}, "seebeck_coefficient_by_axis_microvolt_per_K": {"best conducting": {"300 K": [-752, -554, -355, -160], "600 K": [-798, -600, -401, -199], "900 K": [-814, -615, -416, -213]}, "second": {"300 K": [-770, -572, -373, -170], "600 K": [-801, -603, -404, -198], "900 K": [-812, -613, -414, -209]}, "third": {"300 K": [-699, -501, -303, -112], "600 K": [null, null, null, null], "900 K": [null, null, null, null]}}, "conductivity_over_relaxation_time_1e18_per_ohm_m_s": {"300 K": [0.005, 0.05, 0.5, 5.3], "600 K": [0.0053, 0.053, 0.53, 5.4], "900 K": [0.0052, 0.052, 0.52, 5.2]}, "conductivity_over_relaxation_time_by_axis_1e18_per_ohm_m_s": {"best conducting": {"300 K": [0.0083, 0.083, 0.84, 8.7], "600 K": [0.0086, 0.086, 0.86, 8.6], "900 K": [0.0084, 0.084, 0.84, 8.4]}, "second": {"300 K": [0.0064, 0.064, 0.65, 7.2], "600 K": [0.0072, 0.072, 0.72, 7.3], "900 K": [0.0071, 0.071, 0.71, 7.0]}, "third": {"300 K": [0.00025, 0.0025, 0.024, 0.19], "600 K": [null, null, null, null], "900 K": [null, null, null, null]}}, "fermi_level_above_the_conduction_band_bottom_eV": {"300 K": [-0.17, -0.11, -0.05, 0.03], "600 K": [-0.37, -0.25, -0.13, 0.0], "900 K": [-0.59, -0.41, -0.23, -0.04]}, "conductivity_mass_in_electron_masses": {"300 K": [5.6, 5.6, 5.6, 5.3], "600 K": [5.3, 5.3, 5.3, 5.2], "900 K": [5.4, 5.4, 5.4, 5.4]}, "seebeck_mass_in_electron_masses": {"300 K": [7.8, 7.8, 7.7, 7.0], "600 K": [5.3, 5.3, 5.3, 4.7], "900 K": [3.9, 3.9, 3.9, 3.5]}, "highest_power_factor_over_relaxation_time_1e10_W_per_m_K2_s": {"300 K": 14, "600 K": 21, "900 K": 23}, "doping_at_that_power_factor_per_cm3": {"300 K": 1e+21, "600 K": 1e+21, "900 K": 1e+21}, "seebeck_coefficient_at_that_power_factor_microvolt_per_K": {"300 K": -164, "600 K": -198, "900 K": -211}, "gap_of_these_bands_eV": 5.93}, "structure": {"cell": {"a": 6.585, "b": 6.991, "c": 8.833, "alpha": 80.98, "beta": 74.71, "gamma": 88.88}, "sites": [["Rb", "2i", 0.2349, 0.2188, 0.3847], ["Y", "2i", 0.1399, 0.7529, 0.9804], ["Se", "2i", 0.3689, 0.2601, 0.9117], ["Cl", "2i", 0.1048, 0.6875, 0.2889], ["Cl", "2i", 0.2438, 0.8293, 0.6654], ["O", "2i", 0.1829, 0.0765, 0.985], ["O", "2i", 0.1858, 0.4301, 0.9708], ["O", "2i", 0.4969, 0.7592, 0.9499]], "relaxed_in": "r²SCAN", "starting_structure": "a calculated one from the Materials Cloud three-dimensional crystals database, as copied in the data set Massive Atomic Diversity"}, "ground_state": {"method": "r²SCAN", "program": "dft", "energy_above_hull_meV_per_atom": 0, "magnetic_order": "none"}, "notes_on_the_results": {"notes": ["The electrons are so heavy that they may hop rather than move in bands, which the calculation assumes.", "The bands are r²SCAN's, corrected by a fit to HSE06's own levels at 37 k-points. Near the edges the fit misses a point that is left out of it by about 3 meV, on average.", "The bands have a gap of 5.93 eV, against a gap of 4.93 eV in r²SCAN with spin–orbit coupling.", "Within 0.3 eV of their bottom, the conduction bands have minima at the zone-boundary point k = (0.5, 0, 0.5) (one valley) and at the zone-boundary point k = (0, 0.5, 0.5) (one valley, 0.09 eV higher). Here k is in the reciprocal axes of the conventional cell. Valleys with a barrier of under 15 meV between them count as one. Where two bands cross, the interpolation can make the crossing look like a valley.", "The sums count the calculated bands' states within 1.2 eV of the band edges, with BoltzTraP2's limit on the Fermi function's argument (fd._FD_XMAX) set to 60. For the second set, our script finds the mean squared velocity at each energy in bins of 0.005 meV, on up to eight randomly shifted k-meshes.", "BoltzTraP2 interpolated the bands from 795 k-points that symmetry leaves distinct, and misses further points near the edges by about 2 meV. The crystal's lattice planes lie up to 8.4 Å apart, so each k-point near a band edge was put on a line of 16 across the zone, at right angles to those planes. As a check, the sums were repeated with lines of half as many, and with a Fourier series that is smoother from one line to the next, each time with other random shifts. That changes the given tables of Seebeck coefficients and conductivities by 1% or less, with a coefficient's size taken as at least 86 μV/K and at most 500. The values along an axis are null wherever it conducts under 2% as well as the best, since the fit's errors of a few meV can exceed the bands' own dispersion along it.", "The values without an axis are for grains of all orientations side by side. In so low a symmetry the axes are the conductivity's principal ones, which are found anew at each doping and temperature. It can conduct under 5% as well along the third as it does at best, so the coefficient there is of little use.", "The highest power factor is sought among the dopings of 10¹⁷ to 10²¹ per cm³ that give the coefficient the carriers' own sign, and leave the Fermi level within 0.5 eV of the gap. At 300, 600 and 900 K it is still rising at one of those limits."]}, "run_times": {"this_property": ["r²SCAN+SOC single point with band energies, 6 runs (16 atoms, 30 k-points): from 34 s (bands at 7 k-points) to 2.1 min (bands at 101 k-points) on 16 vCPUs (Intel Xeon), summing to 7.1 min.", "Gaussian-process model of a hybrid's correction to the bands, 3 runs: 2 s each on 4 vCPUs (AMD EPYC), summing to 6 s.", "HSE06+SOC single point with band energies, 2 runs (16 atoms, 12 k-points, light settings): 55 s (bands at 18 k-points) and 2.4 min (bands at 12 k-points) on 32 vCPUs.", "r²SCAN+SOC single point with band energies, 5 runs (16 atoms, 30 k-points): from 55 s (bands at 95 k-points) to 2.0 min (bands at 96 k-points) on 16 vCPUs (Intel Xeon), summing to 7.6 min.", "BoltzTraP2, band interpolation and Boltzmann transport, 3 runs (16 atoms, 20 bands): from 23 s to 32 s (both of those: 795 irreducible k-points) on 4 vCPUs (AMD EPYC), summing to 80 s.", "BoltzTraP2, band interpolation and search for valleys (16 atoms, 20 bands, 325 irreducible k-points): 3 s on 4 vCPUs (AMD EPYC).", "Together these used 5.8 vCPU-hours."]}}